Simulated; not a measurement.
{"material": "amorphous Sr₀.₆Mg₀.₄O₁ on 4H-SiC", "family": "amorphous insulators on GaN and silicon carbide", "design": {"channel": "4H-SiC", "host": "Sr", "guest": "Mg", "share": 0.4, "nitrogen": 0}, "what": "one periodic stack of amorphous Sr₀.₆Mg₀.₄O₁ and 4H-SiC(0001), with two interfaces", "formula": "Mg21Sr31C120H24O64Si120", "method": "Quenched from the melt with the learned potential PET-MAD, and partly relaxed in r²SCAN with the channel's inner planes held. The barriers use this stack's line-up, HSE06 edges for the channel, and dielectric-dependent PBE0 edges for the vibrating glass. The channel is two mirrored halves, whose backs are capped with hydrogen and face each other across a gap.", "check_against_measurements": {"summary": "Barriers for holes were compared with 18 photoemission values from three groups, mostly of simple oxides on GaN. A change of insulator within one group's values was 0.63 eV off, against 1.03 eV for predicting no change, but among the metal oxides alone it was hardly better than predicting no change. Barriers for electrons failed the same check (1.6 eV off, no better than no change), and oxynitrides, the interface's own dipole and the other properties are unchecked.", "properties": {"barrier for holes": {"bar": "missed, with an error in a change of 0.63 eV, where 0.5 was allowed and predicting no change gives 1.03", "least_change_taken_as_resolved": "0.65 eV"}}, "failed": {"barrier for electrons": "an error in a change of 1.63 eV, against a bar of 0.50 and 1.60 for predicting no change"}}, "known_limit": "Against 12 measured cases on GaN and SiC, ten of this method's conduction edges were within about 0.8 eV, as often high as low. MgO's was about 3 eV too low, and that of an oxide of Al and Ti 1.5 eV too high. So a change in the barrier for electrons between insulators was no better than predicting none.", "caveats": ["By our own rule, a cell is partly crystallised if its cations' strongest Bragg peak is over half a perfect crystal's. Glassy ones have 0.15 to 0.4 of it, and some lie between.", "The hybrid's gaps of these glasses can miss those of real films by about 2 eV either way. Silica's is 9.9 eV against a measured 8.9 (Afanas'ev and Stesmans, 2000), and MgO's barriers on GaN are 2.3 eV for holes and 0.1 for electrons, against a measured 1.2 and 2.8 (Supardan and colleagues, 2019)."], "quench_ps": 13.8, "partly_crystallised": false, "strongest_bragg_peak_of_the_cations": 0.247, "barriers_ev": {"electrons": -0.35, "holes": 2.142}, "r2scan_gap_at_one_k_point_ev": 1.328, "largest_force_left_ev_angstrom": 0.118, "structure_from_learned_potential": {"lattice_angstrom": [[9.228, 5.328, 0.0], [-9.228, 5.328, 0.0], [0.0, 0.0, 49.711]], "sites_fractional": [["Si", 0.0005, 0.5044, 0.5449], ["Si", 0.1675, 0.8367, 0.5518], ["Si", 0.0006, 0.0022, 0.5513], ["Si", 0.1663, 0.3353, 0.5513], ["Si", 0.33, 0.6674, 0.553], ["Si", 0.3366, 0.1684, 0.5528], ["Si", 0.4975, 0.4982, 0.5532], ["Si", 0.6649, 0.8311, 0.5521], ["Si", 0.5045, 0.0009, 0.5535], ["Si", 0.6702, 0.3383, 0.5519], ["Si", 0.8349, 0.6704, 0.5507], ["Si", 0.8363, 0.1712, 0.5508], ["C", 0.1682, 0.6711, 0.538], ["C", 0.3372, 0.0018, 0.5399], ["C", 0.1686, 0.1688, 0.539], ["C", 0.333, 0.5018, 0.5394], ["C", 0.4987, 0.8331, 0.5394], ["C", 0.5013, 0.3351, 0.5391], ["C", 0.6645, 0.665, 0.5392], ["C", 0.8326, 0.001, 0.5388], ["C", 0.668, 0.169, 0.5392], ["C", 0.8335, 0.5034, 0.5374], ["C", 0.0017, 0.8367, 0.5382], ["C", 0.0015, 0.3362, 0.5377], ["Si", 0.1677, 0.6681, 0.5], ["Si", 0.3344, 0.0007, 0.5014], ["Si", 0.1675, 0.167, 0.501], ["Si", 0.334, 0.5005, 0.5012], ["Si", 0.4997, 0.8333, 0.5014], ["Si", 0.4998, 0.3335, 0.5012], ["Si", 0.6656, 0.6662, 0.5011], ["Si", 0.8326, 0.9996, 0.5009], ["Si", 0.6659, 0.1662, 0.5011], ["Si", 0.8327, 0.5004, 0.4997], ["Si", 0.0004, 0.8344, 0.5006], ["Si", 0.0003, 0.3332, 0.4997], ["C", 0.1667, 0.5, 0.4881], ["C", 0.3333, 0.8333, 0.4881], ["C", 0.1667, 1.0, 0.4881], ["C", 0.3333, 0.3333, 0.4881], ["C", 0.5, 0.6667, 0.4881], ["C", 0.5, 0.1667, 0.4881], ["C", 0.6667, 0.5, 0.4881], ["C", 0.8333, 0.8333, 0.4881], ["C", 0.6667, 1.0, 0.4881], ["C", 0.8333, 0.3333, 0.4881], ["C", 0.0, 0.6667, 0.4881], ["C", 0.0, 0.1667, 0.4881], ["Si", 0.1667, 0.5, 0.45], ["Si", 0.3333, 0.8333, 0.45], ["Si", 0.1667, 1.0, 0.45], ["Si", 0.3333, 0.3333, 0.45], ["Si", 0.5, 0.6667, 0.45], ["Si", 0.5, 0.1667, 0.45], ["Si", 0.6667, 0.5, 0.45], ["Si", 0.8333, 0.8333, 0.45], ["Si", 0.6667, 1.0, 0.45], ["Si", 0.8333, 0.3333, 0.45], ["Si", 0.0, 0.6667, 0.45], ["Si", 0.0, 0.1667, 0.45], ["C", 0.1667, 0.6667, 0.4373], ["C", 0.3333, 0.0, 0.4373], ["C", 0.1667, 0.1667, 0.4373], ["C", 0.3333, 0.5, 0.4373], ["C", 0.5, 0.8333, 0.4373], ["C", 0.5, 0.3333, 0.4373], ["C", 0.6667, 0.6667, 0.4373], ["C", 0.8333, 0.0, 0.4373], ["C", 0.6667, 0.1667, 0.4373], ["C", 0.8333, 0.5, 0.4373], ["C", 0.0, 0.8333, 0.4373], ["C", 0.0, 0.3333, 0.4373], ["Si", 0.1667, 0.6667, 0.3993], ["Si", 0.3333, 0.0, 0.3993], ["Si", 0.1667, 0.1667, 0.3993], ["Si", 0.3333, 0.5, 0.3993], ["Si", 0.5, 0.8333, 0.3993], ["Si", 0.5, 0.3333, 0.3993], ["Si", 0.6667, 0.6667, 0.3993], ["Si", 0.8333, 0.0, 0.3993], ["Si", 0.6667, 0.1667, 0.3993], ["Si", 0.8333, 0.5, 0.3993], ["Si", 0.0, 0.8333, 0.3993], ["Si", 0.0, 0.3333, 0.3993], ["C", 1.0, 0.5, 0.3868], ["C", 0.1667, 0.8333, 0.3868], ["C", 0.0, 0.0, 0.3868], ["C", 0.1667, 0.3333, 0.3868], ["C", 0.3333, 0.6667, 0.3868], ["C", 0.3333, 0.1667, 0.3868], ["C", 0.5, 0.5, 0.3868], ["C", 0.6667, 0.8333, 0.3868], ["C", 0.5, 1.0, 0.3868], ["C", 0.6667, 0.3333, 0.3868], ["C", 0.8333, 0.6667, 0.3868], ["C", 0.8333, 0.1667, 0.3868], ["Si", 1.0, 0.5, 0.3487], ["Si", 0.1667, 0.8333, 0.3487], ["Si", 0.0, 0.0, 0.3487], ["Si", 0.1667, 0.3333, 0.3487], ["Si", 0.3333, 0.6667, 0.3487], ["Si", 0.3333, 0.1667, 0.3487], ["Si", 0.5, 0.5, 0.3487], ["Si", 0.6667, 0.8333, 0.3487], ["Si", 0.5, 1.0, 0.3487], ["Si", 0.6667, 0.3333, 0.3487], ["Si", 0.8333, 0.6667, 0.3487], ["Si", 0.8333, 0.1667, 0.3487], ["C", 0.1667, 0.6667, 0.336], ["C", 0.3333, 0.0, 0.336], ["C", 0.1667, 0.1667, 0.336], ["C", 0.3333, 0.5, 0.336], ["C", 0.5, 0.8333, 0.336], ["C", 0.5, 0.3333, 0.336], ["C", 0.6667, 0.6667, 0.336], ["C", 0.8333, 0.0, 0.336], ["C", 0.6667, 0.1667, 0.336], ["C", 0.8333, 0.5, 0.336], ["C", 0.0, 0.8333, 0.336], ["C", 0.0, 0.3333, 0.336], ["H", 0.1667, 0.6667, 0.3145], ["H", 0.3333, 0.0, 0.3145], ["H", 0.1667, 0.1667, 0.3145], ["H", 0.3333, 0.5, 0.3145], ["H", 0.5, 0.8333, 0.3145], ["H", 0.5, 0.3333, 0.3145], ["H", 0.6667, 0.6667, 0.3145], ["H", 0.8333, 0.0, 0.3145], ["H", 0.6667, 0.1667, 0.3145], ["H", 0.8333, 0.5, 0.3145], ["H", 0.0, 0.8333, 0.3145], ["H", 0.0, 0.3333, 0.3145], ["Si", 0.0013, 0.5047, 0.9985], ["Si", 0.1722, 0.8372, 0.9972], ["Si", 0.0027, 0.0015, 0.9982], ["Si", 0.1671, 0.3419, 0.9988], ["Si", 0.3358, 0.6719, 0.9988], ["Si", 0.3387, 0.1757, 0.9988], ["Si", 0.4992, 0.5074, 0.9982], ["Si", 0.6742, 0.839, 0.9998], ["Si", 0.5028, 0.0013, 0.0099], ["Si", 0.6679, 0.3337, 0.9993], ["Si", 0.8305, 0.665, 0.9986], ["Si", 0.8357, 0.166, 1.0], ["C", 0.1692, 0.6711, 0.0117], ["C", 0.3358, 0.0047, 0.0124], ["C", 0.1688, 0.1713, 0.0111], ["C", 0.3338, 0.5052, 0.0124], ["C", 0.5032, 0.8339, 0.013], ["C", 0.5036, 0.3396, 0.0119], ["C", 0.6673, 0.6697, 0.0124], ["C", 0.8388, 0.0029, 0.0131], ["C", 0.6701, 0.1692, 0.0135], ["C", 0.8336, 0.5001, 0.0121], ["C", 0.003, 0.8345, 0.011], ["C", 0.9992, 0.3364, 0.0123], ["Si", 0.1663, 0.6668, 0.0499], ["Si", 0.3321, 0.0006, 0.0512], ["Si", 0.1668, 0.1679, 0.0497], ["Si", 0.333, 0.5005, 0.0502], ["Si", 0.5003, 0.8317, 0.0515], ["Si", 0.5007, 0.3354, 0.05], ["Si", 0.667, 0.6669, 0.0501], ["Si", 0.8353, 0.0003, 0.0506], ["Si", 0.6684, 0.1685, 0.0518], ["Si", 0.8334, 0.5004, 0.0501], ["Si", 0.0002, 0.833, 0.0496], ["Si", 0.0004, 0.3342, 0.0502], ["C", 0.1667, 0.5, 0.0632], ["C", 0.3333, 0.8333, 0.0632], ["C", 0.1667, 1.0, 0.0632], ["C", 0.3333, 0.3333, 0.0632], ["C", 0.5, 0.6667, 0.0632], ["C", 0.5, 0.1667, 0.0632], ["C", 0.6667, 0.5, 0.0632], ["C", 0.8333, 0.8333, 0.0632], ["C", 0.6667, 1.0, 0.0632], ["C", 0.8333, 0.3333, 0.0632], ["C", 0.0, 0.6667, 0.0632], ["C", 0.0, 0.1667, 0.0632], ["Si", 0.1667, 0.5, 0.1013], ["Si", 0.3333, 0.8333, 0.1013], ["Si", 0.1667, 1.0, 0.1013], ["Si", 0.3333, 0.3333, 0.1013], ["Si", 0.5, 0.6667, 0.1013], ["Si", 0.5, 0.1667, 0.1013], ["Si", 0.6667, 0.5, 0.1013], ["Si", 0.8333, 0.8333, 0.1013], ["Si", 0.6667, 1.0, 0.1013], ["Si", 0.8333, 0.3333, 0.1013], ["Si", 0.0, 0.6667, 0.1013], ["Si", 0.0, 0.1667, 0.1013], ["C", 0.1667, 0.6667, 0.114], ["C", 0.3333, 0.0, 0.114], ["C", 0.1667, 0.1667, 0.114], ["C", 0.3333, 0.5, 0.114], ["C", 0.5, 0.8333, 0.114], ["C", 0.5, 0.3333, 0.114], ["C", 0.6667, 0.6667, 0.114], ["C", 0.8333, 0.0, 0.114], ["C", 0.6667, 0.1667, 0.114], ["C", 0.8333, 0.5, 0.114], ["C", 0.0, 0.8333, 0.114], ["C", 0.0, 0.3333, 0.114], ["Si", 0.1667, 0.6667, 0.152], ["Si", 0.3333, 0.0, 0.152], ["Si", 0.1667, 0.1667, 0.152], ["Si", 0.3333, 0.5, 0.152], ["Si", 0.5, 0.8333, 0.152], ["Si", 0.5, 0.3333, 0.152], ["Si", 0.6667, 0.6667, 0.152], ["Si", 0.8333, 0.0, 0.152], ["Si", 0.6667, 0.1667, 0.152], ["Si", 0.8333, 0.5, 0.152], ["Si", 0.0, 0.8333, 0.152], ["Si", 0.0, 0.3333, 0.152], ["C", 1.0, 0.5, 0.1645], ["C", 0.1667, 0.8333, 0.1645], ["C", 0.0, 0.0, 0.1645], ["C", 0.1667, 0.3333, 0.1645], ["C", 0.3333, 0.6667, 0.1645], ["C", 0.3333, 0.1667, 0.1645], ["C", 0.5, 0.5, 0.1645], ["C", 0.6667, 0.8333, 0.1645], ["C", 0.5, 1.0, 0.1645], ["C", 0.6667, 0.3333, 0.1645], ["C", 0.8333, 0.6667, 0.1645], ["C", 0.8333, 0.1667, 0.1645], ["Si", 1.0, 0.5, 0.2026], ["Si", 0.1667, 0.8333, 0.2026], ["Si", 0.0, 0.0, 0.2026], ["Si", 0.1667, 0.3333, 0.2026], ["Si", 0.3333, 0.6667, 0.2026], ["Si", 0.3333, 0.1667, 0.2026], ["Si", 0.5, 0.5, 0.2026], ["Si", 0.6667, 0.8333, 0.2026], ["Si", 0.5, 1.0, 0.2026], ["Si", 0.6667, 0.3333, 0.2026], ["Si", 0.8333, 0.6667, 0.2026], ["Si", 0.8333, 0.1667, 0.2026], ["C", 0.1667, 0.6667, 0.2153], ["C", 0.3333, 0.0, 0.2153], ["C", 0.1667, 0.1667, 0.2153], ["C", 0.3333, 0.5, 0.2153], ["C", 0.5, 0.8333, 0.2153], ["C", 0.5, 0.3333, 0.2153], ["C", 0.6667, 0.6667, 0.2153], ["C", 0.8333, 0.0, 0.2153], ["C", 0.6667, 0.1667, 0.2153], ["C", 0.8333, 0.5, 0.2153], ["C", 0.0, 0.8333, 0.2153], ["C", 0.0, 0.3333, 0.2153], ["H", 0.1667, 0.6667, 0.2368], ["H", 0.3333, 0.0, 0.2368], ["H", 0.1667, 0.1667, 0.2368], ["H", 0.3333, 0.5, 0.2368], ["H", 0.5, 0.8333, 0.2368], ["H", 0.5, 0.3333, 0.2368], ["H", 0.6667, 0.6667, 0.2368], ["H", 0.8333, 0.0, 0.2368], ["H", 0.6667, 0.1667, 0.2368], ["H", 0.8333, 0.5, 0.2368], ["H", 0.0, 0.8333, 0.2368], ["H", 0.0, 0.3333, 0.2368], ["O", 0.508, 0.2794, 0.7024], ["Sr", 0.7148, 0.5383, 0.6201], ["Sr", 0.8887, 0.4911, 0.7927], ["Sr", 0.9557, 0.2303, 0.7254], ["Sr", 0.6171, 0.5532, 0.6964], ["O", 0.5245, 0.0054, 0.5866], ["O", 0.9976, 0.7746, 0.6373], ["Sr", 0.1316, 0.0466, 0.8569], ["Sr", 0.6913, 0.3374, 0.8739], ["O", 0.8261, 0.9999, 0.8527], ["O", 0.1509, 0.3289, 0.584], ["Mg", 0.697, 0.9275, 0.721], ["Sr", 0.4302, 0.9904, 0.8848], ["O", 0.5049, 0.5548, 0.8915], ["Sr", 0.2561, 0.4149, 0.6659], ["Mg", 0.3026, 0.3125, 0.6036], ["Mg", 0.5821, 0.3942, 0.7743], ["O", 0.8694, 0.0189, 0.6974], ["O", 0.8203, 0.1529, 0.9678], ["Sr", 0.9516, 0.0797, 0.7976], ["O", 0.1611, 0.9739, 0.7636], ["O", 0.6783, 0.8553, 0.9678], ["O", 0.8693, 0.3684, 0.7022], ["O", 0.3486, 0.1749, 0.9665], ["O", 0.5036, 0.2368, 0.9082], ["Mg", 0.4115, 0.3363, 0.8851], ["O", 0.9373, 0.1705, 0.9138], ["O", 0.3461, 0.6871, 0.9661], ["O", 0.1039, 0.6238, 0.8194], ["O", 0.8285, 0.0562, 0.6321], ["O", 0.8125, 0.9889, 0.7573], ["Sr", 0.317, 0.5657, 0.7407], ["O", 0.697, 0.5594, 0.7985], ["Mg", 0.8255, 0.1844, 0.8444], ["O", 0.3651, 0.765, 0.8633], ["O", 0.46, 0.033, 0.6534], ["O", 0.2079, 0.3629, 0.7134], ["O", 0.6648, 0.3077, 0.9668], ["Sr", 0.6289, 0.4623, 0.9377], ["Sr", 0.5566, 0.8648, 0.8331], ["Mg", 0.6695, 0.2724, 0.718], ["O", 0.7992, 0.3822, 0.639], ["Sr", 0.2638, 0.8217, 0.6266], ["Mg", 0.3348, 0.5836, 0.8789], ["Mg", 0.784, 0.0073, 0.894], ["O", 0.8724, 0.6499, 0.7083], ["O", 0.9144, 0.2775, 0.8103], ["O", 0.2886, 0.9648, 0.8266], ["Sr", 0.3077, 0.221, 0.7327], ["O", 0.998, 0.9999, 0.965], ["O", 0.8403, 0.5404, 0.9038], ["Sr", 0.9913, 0.7905, 0.9363], ["Sr", 0.384, 0.4042, 0.819], ["O", 0.1857, 0.5804, 0.644], ["O", 0.1661, 0.5212, 0.9077], ["Mg", 0.999, 0.8344, 0.6008], ["O", 0.9998, 0.9996, 0.5841], ["O", 0.8171, 0.6495, 0.9664], ["O", 0.4827, 0.488, 0.5863], ["Sr", 0.0088, 0.9988, 0.6611], ["Mg", 0.7057, 0.0108, 0.6012], ["Sr", 0.536, 0.1927, 0.6159], ["Mg", 0.0741, 0.4405, 0.8336], ["Sr", 0.7407, 0.1477, 0.6678], ["O", 0.1958, 0.8568, 0.965], ["O", 0.1642, 0.36, 0.9663], ["O", 0.0891, 0.7853, 0.8763], ["O", 0.1612, 0.8313, 0.5841], ["O", 0.079, 0.5803, 0.7536], ["O", 0.6911, 0.3595, 0.5837], ["Sr", 0.5337, 0.7245, 0.9328], ["Sr", 0.4758, 0.6667, 0.6164], ["O", 0.4859, 0.8269, 0.7866], ["O", 0.732, 0.3762, 0.7526], ["O", 0.3088, 0.6634, 0.5851], ["O", 0.18, 0.1694, 0.8141], ["O", 0.5105, 0.5206, 0.649], ["Sr", 0.9716, 0.573, 0.6697], ["Mg", 0.387, 0.0963, 0.6831], ["O", 0.9387, 0.3674, 0.8665], ["O", 0.8043, 0.8549, 0.9133], ["O", 0.4919, 0.5171, 0.9659], ["O", 0.855, 0.1833, 0.5833], ["Mg", 0.2635, 0.0754, 0.7948], ["O", 0.0088, 0.5113, 0.9656], ["Sr", 0.1843, 0.1981, 0.938], ["O", 0.4322, 0.445, 0.7642], ["Mg", 0.9099, 0.5199, 0.7305], ["O", 0.3434, 0.1756, 0.5855], ["O", 0.1933, 0.0336, 0.6953], ["O", 0.1628, 0.2237, 0.6331], ["Mg", 0.0282, 0.5783, 0.8883], ["O", 0.4713, 0.2921, 0.8508], ["Mg", 0.4784, 0.1499, 0.8278], ["Sr", 0.2325, 0.7861, 0.7814], ["Sr", 0.995, 0.8913, 0.7262], ["Sr", 0.0035, 0.4405, 0.6084], ["Mg", 0.0837, 0.3181, 0.8874], ["Sr", 0.7751, 0.7022, 0.8785], ["O", 0.6162, 0.1104, 0.8464], ["O", 0.6414, 0.079, 0.7214], ["O", 0.4777, 0.1948, 0.7897], ["Mg", 0.2015, 0.7766, 0.8454], ["Sr", 0.6359, 0.716, 0.7704], ["Mg", 0.1821, 0.5323, 0.9481], ["Sr", 0.6271, 0.0834, 0.7695], ["Mg", 0.9994, 0.1479, 0.607], ["O", 0.8429, 0.673, 0.5828], ["Mg", 0.8369, 0.0063, 0.9458], ["Sr", 0.8572, 0.3226, 0.9352], ["O", 0.6607, 0.829, 0.5848], ["Sr", 0.4785, 0.0673, 0.949], ["O", 0.5705, 0.7171, 0.7233], ["O", 0.2067, 0.2237, 0.8903], ["O", 0.6019, 0.9815, 0.9124], ["O", 0.2307, 0.4376, 0.8519]]}, "structure_after_r2scan": {"lattice_angstrom": [[9.228, 5.328, 0.0], [-9.228, 5.328, 0.0], [0.0, 0.0, 49.711]], "sites_fractional": [["Si", 0.0007, 0.5028, 0.5419], ["Si", 0.1659, 0.8348, 0.552], ["Si", 0.9994, 0.9997, 0.5515], ["Si", 0.1663, 0.3336, 0.5517], ["Si", 0.3302, 0.6656, 0.5531], ["Si", 0.3354, 0.166, 0.5527], ["Si", 0.4973, 0.496, 0.5531], ["Si", 0.6645, 0.8286, 0.552], ["Si", 0.5034, 0.9981, 0.5531], ["Si", 0.6696, 0.3342, 0.5521], ["Si", 0.8335, 0.6674, 0.5507], ["Si", 0.834, 0.1674, 0.5506], ["C", 0.168, 0.6694, 0.5383], ["C", 0.3357, 0.9994, 0.54], ["C", 0.1675, 0.1671, 0.5393], ["C", 0.3325, 0.5, 0.5397], ["C", 0.4983, 0.8308, 0.5395], ["C", 0.5014, 0.333, 0.5394], ["C", 0.6642, 0.6629, 0.5392], ["C", 0.8321, 0.9988, 0.5389], ["C", 0.667, 0.1665, 0.539], ["C", 0.8327, 0.5005, 0.5376], ["C", 0.0003, 0.8342, 0.5383], ["C", 0.0008, 0.3345, 0.5381], ["Si", 0.168, 0.6682, 0.4997], ["Si", 0.334, 0.0003, 0.5015], ["Si", 0.1676, 0.1668, 0.5012], ["Si", 0.3342, 0.5001, 0.5014], ["Si", 0.4998, 0.8326, 0.5014], ["Si", 0.4998, 0.3329, 0.5013], ["Si", 0.6656, 0.666, 0.5011], ["Si", 0.8322, 0.999, 0.5009], ["Si", 0.6655, 0.1656, 0.5011], ["Si", 0.8321, 0.5, 0.4994], ["Si", 0.0002, 0.8343, 0.5008], ["Si", 0.0001, 0.3326, 0.4995], ["C", 0.1667, 0.5, 0.4881], ["C", 0.3333, 0.8333, 0.4881], ["C", 0.1667, 1.0, 0.4881], ["C", 0.3333, 0.3333, 0.4881], ["C", 0.5, 0.6667, 0.4881], ["C", 0.5, 0.1667, 0.4881], ["C", 0.6667, 0.5, 0.4881], ["C", 0.8333, 0.8333, 0.4881], ["C", 0.6667, 1.0, 0.4881], ["C", 0.8333, 0.3333, 0.4881], ["C", 0.0, 0.6667, 0.4881], ["C", 0.0, 0.1667, 0.4881], ["Si", 0.1667, 0.5, 0.45], ["Si", 0.3333, 0.8333, 0.45], ["Si", 0.1667, 1.0, 0.45], ["Si", 0.3333, 0.3333, 0.45], ["Si", 0.5, 0.6667, 0.45], ["Si", 0.5, 0.1667, 0.45], ["Si", 0.6667, 0.5, 0.45], ["Si", 0.8333, 0.8333, 0.45], ["Si", 0.6667, 1.0, 0.45], ["Si", 0.8333, 0.3333, 0.45], ["Si", 0.0, 0.6667, 0.45], ["Si", 0.0, 0.1667, 0.45], ["C", 0.1667, 0.6667, 0.4373], ["C", 0.3333, 0.0, 0.4373], ["C", 0.1667, 0.1667, 0.4373], ["C", 0.3333, 0.5, 0.4373], ["C", 0.5, 0.8333, 0.4373], ["C", 0.5, 0.3333, 0.4373], ["C", 0.6667, 0.6667, 0.4373], ["C", 0.8333, 0.0, 0.4373], ["C", 0.6667, 0.1667, 0.4373], ["C", 0.8333, 0.5, 0.4373], ["C", 0.0, 0.8333, 0.4373], ["C", 0.0, 0.3333, 0.4373], ["Si", 0.1667, 0.6667, 0.3993], ["Si", 0.3333, 0.0, 0.3993], ["Si", 0.1667, 0.1667, 0.3993], ["Si", 0.3333, 0.5, 0.3993], ["Si", 0.5, 0.8333, 0.3993], ["Si", 0.5, 0.3333, 0.3993], ["Si", 0.6667, 0.6667, 0.3993], ["Si", 0.8333, 0.0, 0.3993], ["Si", 0.6667, 0.1667, 0.3993], ["Si", 0.8333, 0.5, 0.3993], ["Si", 0.0, 0.8333, 0.3993], ["Si", 0.0, 0.3333, 0.3993], ["C", 1.0, 0.5, 0.3868], ["C", 0.1667, 0.8333, 0.3868], ["C", 0.0, 0.0, 0.3868], ["C", 0.1667, 0.3333, 0.3868], ["C", 0.3333, 0.6667, 0.3868], ["C", 0.3333, 0.1667, 0.3868], ["C", 0.5, 0.5, 0.3868], ["C", 0.6667, 0.8333, 0.3868], ["C", 0.5, 1.0, 0.3868], ["C", 0.6667, 0.3333, 0.3868], ["C", 0.8333, 0.6667, 0.3868], ["C", 0.8333, 0.1667, 0.3868], ["Si", 1.0, 0.5, 0.3487], ["Si", 0.1667, 0.8333, 0.3487], ["Si", 0.0, 0.0, 0.3487], ["Si", 0.1667, 0.3333, 0.3487], ["Si", 0.3333, 0.6667, 0.3487], ["Si", 0.3333, 0.1667, 0.3487], ["Si", 0.5, 0.5, 0.3487], ["Si", 0.6667, 0.8333, 0.3487], ["Si", 0.5, 1.0, 0.3487], ["Si", 0.6667, 0.3333, 0.3487], ["Si", 0.8333, 0.6667, 0.3487], ["Si", 0.8333, 0.1667, 0.3487], ["C", 0.1667, 0.6667, 0.336], ["C", 0.3333, 0.0, 0.336], ["C", 0.1667, 0.1667, 0.336], ["C", 0.3333, 0.5, 0.336], ["C", 0.5, 0.8333, 0.336], ["C", 0.5, 0.3333, 0.336], ["C", 0.6667, 0.6667, 0.336], ["C", 0.8333, 0.0, 0.336], ["C", 0.6667, 0.1667, 0.336], ["C", 0.8333, 0.5, 0.336], ["C", 0.0, 0.8333, 0.336], ["C", 0.0, 0.3333, 0.336], ["H", 0.1667, 0.6667, 0.3145], ["H", 0.3333, 0.0, 0.3145], ["H", 0.1667, 0.1667, 0.3145], ["H", 0.3333, 0.5, 0.3145], ["H", 0.5, 0.8333, 0.3145], ["H", 0.5, 0.3333, 0.3145], ["H", 0.6667, 0.6667, 0.3145], ["H", 0.8333, 0.0, 0.3145], ["H", 0.6667, 0.1667, 0.3145], ["H", 0.8333, 0.5, 0.3145], ["H", 0.0, 0.8333, 0.3145], ["H", 0.0, 0.3333, 0.3145], ["Si", 0.9991, 0.5018, 0.9988], ["Si", 0.1703, 0.8346, 0.9975], ["Si", 0.9996, 0.9973, 0.9987], ["Si", 0.165, 0.3381, 0.9992], ["Si", 0.3332, 0.6686, 0.999], ["Si", 0.3376, 0.1735, 0.9991], ["Si", 0.4972, 0.5042, 0.9986], ["Si", 0.671, 0.8361, 0.0001], ["Si", 0.5009, 0.9989, 0.0101], ["Si", 0.6662, 0.3306, 0.9997], ["Si", 0.8267, 0.6609, 0.9989], ["Si", 0.8335, 0.1628, 0.0003], ["C", 0.1673, 0.6685, 0.0118], ["C", 0.334, 0.0024, 0.0125], ["C", 0.1669, 0.1682, 0.0111], ["C", 0.3319, 0.5022, 0.0125], ["C", 0.5006, 0.8316, 0.0131], ["C", 0.5024, 0.3376, 0.012], ["C", 0.6652, 0.6675, 0.0126], ["C", 0.8365, 0.9999, 0.0132], ["C", 0.6682, 0.1663, 0.0137], ["C", 0.832, 0.4976, 0.0122], ["C", 0.0003, 0.8309, 0.0109], ["C", 0.9975, 0.3339, 0.0123], ["Si", 0.1658, 0.6661, 0.0499], ["Si", 0.3321, 0.0002, 0.0513], ["Si", 0.1666, 0.1675, 0.0497], ["Si", 0.3325, 0.5, 0.0501], ["Si", 0.4998, 0.8313, 0.0516], ["Si", 0.5006, 0.3353, 0.05], ["Si", 0.6667, 0.6666, 0.0502], ["Si", 0.835, 0.9998, 0.0506], ["Si", 0.668, 0.1677, 0.0519], ["Si", 0.833, 0.4998, 0.0501], ["Si", 0.9995, 0.832, 0.0495], ["Si", 0.9999, 0.3335, 0.0502], ["C", 0.1667, 0.5, 0.0632], ["C", 0.3333, 0.8333, 0.0632], ["C", 0.1667, 1.0, 0.0632], ["C", 0.3333, 0.3333, 0.0632], ["C", 0.5, 0.6667, 0.0632], ["C", 0.5, 0.1667, 0.0632], ["C", 0.6667, 0.5, 0.0632], ["C", 0.8333, 0.8333, 0.0632], ["C", 0.6667, 1.0, 0.0632], ["C", 0.8333, 0.3333, 0.0632], ["C", 0.0, 0.6667, 0.0632], ["C", 0.0, 0.1667, 0.0632], ["Si", 0.1667, 0.5, 0.1013], ["Si", 0.3333, 0.8333, 0.1013], ["Si", 0.1667, 1.0, 0.1013], ["Si", 0.3333, 0.3333, 0.1013], ["Si", 0.5, 0.6667, 0.1013], ["Si", 0.5, 0.1667, 0.1013], ["Si", 0.6667, 0.5, 0.1013], ["Si", 0.8333, 0.8333, 0.1013], ["Si", 0.6667, 1.0, 0.1013], ["Si", 0.8333, 0.3333, 0.1013], ["Si", 0.0, 0.6667, 0.1013], ["Si", 0.0, 0.1667, 0.1013], ["C", 0.1667, 0.6667, 0.114], ["C", 0.3333, 0.0, 0.114], ["C", 0.1667, 0.1667, 0.114], ["C", 0.3333, 0.5, 0.114], ["C", 0.5, 0.8333, 0.114], ["C", 0.5, 0.3333, 0.114], ["C", 0.6667, 0.6667, 0.114], ["C", 0.8333, 0.0, 0.114], ["C", 0.6667, 0.1667, 0.114], ["C", 0.8333, 0.5, 0.114], ["C", 0.0, 0.8333, 0.114], ["C", 0.0, 0.3333, 0.114], ["Si", 0.1667, 0.6667, 0.152], ["Si", 0.3333, 0.0, 0.152], ["Si", 0.1667, 0.1667, 0.152], ["Si", 0.3333, 0.5, 0.152], ["Si", 0.5, 0.8333, 0.152], ["Si", 0.5, 0.3333, 0.152], ["Si", 0.6667, 0.6667, 0.152], ["Si", 0.8333, 0.0, 0.152], ["Si", 0.6667, 0.1667, 0.152], ["Si", 0.8333, 0.5, 0.152], ["Si", 0.0, 0.8333, 0.152], ["Si", 0.0, 0.3333, 0.152], ["C", 1.0, 0.5, 0.1645], ["C", 0.1667, 0.8333, 0.1645], ["C", 0.0, 0.0, 0.1645], ["C", 0.1667, 0.3333, 0.1645], ["C", 0.3333, 0.6667, 0.1645], ["C", 0.3333, 0.1667, 0.1645], ["C", 0.5, 0.5, 0.1645], ["C", 0.6667, 0.8333, 0.1645], ["C", 0.5, 1.0, 0.1645], ["C", 0.6667, 0.3333, 0.1645], ["C", 0.8333, 0.6667, 0.1645], ["C", 0.8333, 0.1667, 0.1645], ["Si", 1.0, 0.5, 0.2026], ["Si", 0.1667, 0.8333, 0.2026], ["Si", 0.0, 0.0, 0.2026], ["Si", 0.1667, 0.3333, 0.2026], ["Si", 0.3333, 0.6667, 0.2026], ["Si", 0.3333, 0.1667, 0.2026], ["Si", 0.5, 0.5, 0.2026], ["Si", 0.6667, 0.8333, 0.2026], ["Si", 0.5, 1.0, 0.2026], ["Si", 0.6667, 0.3333, 0.2026], ["Si", 0.8333, 0.6667, 0.2026], ["Si", 0.8333, 0.1667, 0.2026], ["C", 0.1667, 0.6667, 0.2153], ["C", 0.3333, 0.0, 0.2153], ["C", 0.1667, 0.1667, 0.2153], ["C", 0.3333, 0.5, 0.2153], ["C", 0.5, 0.8333, 0.2153], ["C", 0.5, 0.3333, 0.2153], ["C", 0.6667, 0.6667, 0.2153], ["C", 0.8333, 0.0, 0.2153], ["C", 0.6667, 0.1667, 0.2153], ["C", 0.8333, 0.5, 0.2153], ["C", 0.0, 0.8333, 0.2153], ["C", 0.0, 0.3333, 0.2153], ["H", 0.1667, 0.6667, 0.2368], ["H", 0.3333, 0.0, 0.2368], ["H", 0.1667, 0.1667, 0.2368], ["H", 0.3333, 0.5, 0.2368], ["H", 0.5, 0.8333, 0.2368], ["H", 0.5, 0.3333, 0.2368], ["H", 0.6667, 0.6667, 0.2368], ["H", 0.8333, 0.0, 0.2368], ["H", 0.6667, 0.1667, 0.2368], ["H", 0.8333, 0.5, 0.2368], ["H", 0.0, 0.8333, 0.2368], ["H", 0.0, 0.3333, 0.2368], ["O", 0.4921, 0.25, 0.702], ["Sr", 0.7034, 0.5293, 0.6197], ["Sr", 0.8712, 0.4594, 0.7931], ["Sr", 0.9391, 0.1997, 0.7251], ["Sr", 0.596, 0.5225, 0.6961], ["O", 0.5246, 0.0023, 0.5862], ["O", 0.9804, 0.7567, 0.6369], ["Sr", 0.1249, 0.0277, 0.8571], ["Sr", 0.6736, 0.3164, 0.8741], ["O", 0.8084, 0.9739, 0.8533], ["O", 0.1491, 0.3263, 0.5845], ["Mg", 0.6789, 0.8964, 0.7206], ["Sr", 0.4122, 0.964, 0.886], ["O", 0.4936, 0.5322, 0.8913], ["Sr", 0.2392, 0.3999, 0.6649], ["Mg", 0.3005, 0.3076, 0.6037], ["Mg", 0.5647, 0.3629, 0.7744], ["O", 0.853, 0.9875, 0.6975], ["O", 0.8171, 0.1468, 0.9681], ["Sr", 0.9288, 0.05, 0.7989], ["O", 0.1518, 0.9432, 0.7624], ["O", 0.6711, 0.8496, 0.968], ["O", 0.8533, 0.339, 0.7022], ["O", 0.3497, 0.1727, 0.9668], ["O", 0.4905, 0.2153, 0.9085], ["Mg", 0.3955, 0.3125, 0.8856], ["O", 0.9221, 0.1525, 0.9143], ["O", 0.3419, 0.6819, 0.9662], ["O", 0.0861, 0.5958, 0.8198], ["O", 0.8257, 0.0511, 0.6322], ["O", 0.7939, 0.959, 0.7576], ["Sr", 0.2983, 0.5329, 0.7407], ["O", 0.6771, 0.5277, 0.7989], ["Mg", 0.8082, 0.1594, 0.8455], ["O", 0.3481, 0.739, 0.8635], ["O", 0.4475, 0.0084, 0.6526], ["O", 0.192, 0.3315, 0.7127], ["O", 0.6623, 0.3007, 0.9673], ["Sr", 0.6169, 0.446, 0.9383], ["Sr", 0.5413, 0.8395, 0.8342], ["Mg", 0.6525, 0.2421, 0.718], ["O", 0.7742, 0.362, 0.64], ["Sr", 0.2482, 0.7979, 0.6261], ["Mg", 0.3211, 0.5589, 0.8793], ["Mg", 0.771, 0.9868, 0.8947], ["O", 0.8507, 0.6179, 0.7097], ["O", 0.8975, 0.2501, 0.8113], ["O", 0.2712, 0.9357, 0.8259], ["Sr", 0.2901, 0.1884, 0.7321], ["O", 0.9925, 0.9918, 0.9655], ["O", 0.8273, 0.5187, 0.9041], ["Sr", 0.9851, 0.7796, 0.9375], ["Sr", 0.3649, 0.3741, 0.8189], ["O", 0.1523, 0.5526, 0.6434], ["O", 0.1535, 0.5011, 0.9082], ["Mg", 0.992, 0.8267, 0.6005], ["O", 0.9964, 0.9943, 0.5843], ["O", 0.8083, 0.6404, 0.9667], ["O", 0.483, 0.4846, 0.5864], ["Sr", 0.9992, 0.9823, 0.6605], ["Mg", 0.7036, 0.0059, 0.6008], ["Sr", 0.5249, 0.1783, 0.6157], ["Mg", 0.0578, 0.4139, 0.8344], ["Sr", 0.7225, 0.1253, 0.6675], ["O", 0.1941, 0.8549, 0.9652], ["O", 0.1606, 0.3529, 0.9665], ["O", 0.0777, 0.7653, 0.8767], ["O", 0.156, 0.8254, 0.5844], ["O", 0.0617, 0.546, 0.7542], ["O", 0.6947, 0.3522, 0.5842], ["Sr", 0.5277, 0.7108, 0.9338], ["Sr", 0.476, 0.6631, 0.6155], ["O", 0.4724, 0.7974, 0.7873], ["O", 0.7147, 0.3429, 0.753], ["O", 0.3087, 0.6632, 0.5853], ["O", 0.1611, 0.1393, 0.8132], ["O", 0.4958, 0.5072, 0.6488], ["Sr", 0.9502, 0.5496, 0.6698], ["Mg", 0.3711, 0.0684, 0.6821], ["O", 0.9231, 0.3452, 0.8672], ["O", 0.7955, 0.8379, 0.9142], ["O", 0.4884, 0.511, 0.9663], ["O", 0.8525, 0.1785, 0.5833], ["Mg", 0.2469, 0.0457, 0.7941], ["O", 0.005, 0.5071, 0.9658], ["Sr", 0.1778, 0.1865, 0.9393], ["O", 0.4131, 0.4127, 0.7644], ["Mg", 0.8926, 0.4882, 0.731], ["O", 0.3414, 0.1716, 0.5855], ["O", 0.1774, 0.0013, 0.6947], ["O", 0.1612, 0.2083, 0.6333], ["Mg", 0.0153, 0.5571, 0.8887], ["O", 0.4447, 0.2575, 0.8512], ["Mg", 0.4605, 0.12, 0.828], ["Sr", 0.2166, 0.7547, 0.7815], ["Sr", 0.9784, 0.8619, 0.7254], ["Sr", 0.9672, 0.4223, 0.6074], ["Mg", 0.0693, 0.2958, 0.8881], ["Sr", 0.7688, 0.6857, 0.8795], ["O", 0.5994, 0.0855, 0.8474], ["O", 0.6226, 0.0476, 0.7211], ["O", 0.462, 0.1651, 0.7899], ["Mg", 0.1854, 0.7506, 0.8454], ["Sr", 0.6181, 0.6854, 0.7704], ["Mg", 0.1773, 0.5244, 0.9487], ["Sr", 0.6087, 0.0517, 0.7692], ["Mg", 0.9997, 0.1448, 0.6068], ["O", 0.8391, 0.6626, 0.5829], ["Mg", 0.8311, 0.9973, 0.9465], ["Sr", 0.8531, 0.3153, 0.9358], ["O", 0.6612, 0.8247, 0.5849], ["Sr", 0.474, 0.0567, 0.9497], ["O", 0.5498, 0.6859, 0.7236], ["O", 0.1908, 0.1997, 0.8913], ["O", 0.5873, 0.9584, 0.9124], ["O", 0.2147, 0.4099, 0.8525]]}, "definitions": "The barrier for holes is the channel's valence edge less the insulator's, and that for electrons is the insulator's conduction edge less the channel's. By our own rule, the glass's valence edge passes over one filled level for every 20 anions, which in oxides usually puts it 0.2 to 0.7 eV under the highest, and with nitrogen can put it further. Its conduction edge passes over up to as many empty levels that are spread over fewer than ten atoms.", "run_times": ["r²SCAN and HSE06 on the channel's crystal (8 atoms): 8 s on 16 vCPUs (Intel Xeon).", "melt, quench and vibrations of the glass with PET-MAD, 6 runs (110 atoms): 2,054 to 2,183 s each on 4 vCPUs (AMD EPYC).", "r²SCAN relaxation of the glass in the DFT code, 6 runs (110 atoms): 175 to 475 s each on 16 vCPUs (Intel Xeon).", "levels of the glass in the DFT code, once with HSE06 and twice with dielectric-dependent PBE0, 6 runs (110 atoms): 543 to 768 s each on 16 vCPUs (Intel Xeon).", "melt and quench of the insulator on the channel with PET-MAD, 10 runs (284 atoms): 494 to 1,545 s each on 16 vCPUs (AMD EPYC, Intel Xeon).", "r²SCAN relaxation of the stack in the DFT code, 10 runs (380 atoms): 333 to 2,062 s each on 16 vCPUs (Intel Xeon)."]}